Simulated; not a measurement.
{"fragment": "Cu(CH3C(O)CHC(CH2)O)", "formula": "CuC5H6O2", "face": "Cu(111)", "about": "Part of a network of reactions for the thermal atomic layer deposition of Cu on itself. The slab was cut from the crystal at rev-vdW-DF2's lattice (a = 3.608 Å), and is 6.2 Å thick, with its lowest 50% of atoms held. In rev-vdW-DF2's tests of this slab with Cl, CO and an adatom, a finer k-mesh than the energies' moved an energy of adsorption by up to 0.02 eV (1.4%), a wider cell (where the site was the same) by 0.03 eV (2.2%), and more held layers by 0.04 eV (3.0%), where the percentages are of those energies' mean size.", "method": "Plane-wave PAW DFT. rev-vdW-DF2 made the structures and vibrations, from starts that learned potentials proposed, and r²SCAN+rVV10, optB88-vdW and RPBE are single points on those structures. optB88-vdW is close kin to rev-vdW-DF2, so their agreement shows little, and RPBE has no dispersion, so it binds large fragments too weakly. A star marks what is adsorbed. Each fragment is alone in its cell on a clean face, where a film that grows is crowded and rough. Energies are electronic, with no zero-point energy unless they say so. The slab is Cu64, with its lowest 32 atoms held, in a cell of 0.90 nm² by 25 Å, with a dipole correction. Its k-mesh is 2×2 shifted for structures and 4×4 shifted for energies, which are extrapolated from a Gaussian smearing of 0.2 eV. Each energy had a search for lower electronic states. rev-vdW-DF2's also tested for a magnet, and the other methods have spin only where it found one. Free molecules and solids were relaxed in rev-vdW-DF2 too, in cells and meshes of their own, and each method has one cutoff for them and the slab. Atoms count as bonded within 1.22 times the sum of their covalent radii plus 0.1 Å, and hollows of different stacking aren't told apart. Wavenumbers are with the slab held still, so by the reduced mass the stretch of a bond to one of its atoms is too low, by up to about half where that atom is much the lighter.", "search": "The learned potential PET-MAD relaxed 112 starts, which were made by docking it at random sites. It then tried 96 changes to the lowest. Another learned potential relaxed 144 more starts. DFT relaxed 5 of the proposed structures.", "known_errors": ["Against 9 binding energies of H, O and small molecules on Ru, Rh and Ir, derived from measurements, the mean absolute error was 0.33 eV (29% of the mean size) in rev-vdW-DF2, 0.49 (43%) in r²SCAN+rVV10, 0.33 (29%) in optB88-vdW and 0.29 (25%) in RPBE. In rev-vdW-DF2, all of them were too strong. RPBE's error is mostly that of NH₃ and two alkanes, which it binds too weakly or not at all. In rev-vdW-DF2, 7 differences between them of over 0.2 eV (0.61 on average) were 25% off, and 100% had the right sign. So rev-vdW-DF2 missed our pass mark (0.2 eV and 25%, with differences under 50% off and 85% right in sign). Trends between faces are barely tested. No measured case had a halogen, a precursor or a large ligand, or was on Mo or a compound.", "In all 26 whole reactions that were checked against tabulated enthalpies (of metal halides, carbonyls and RuO₄), all four methods put the way from the gaseous precursor to the film too far uphill, by a mean 1.6 to 1.9 eV a molecule (47% to 57% of the mean size). Their spread doesn't show this error, and how it's shared among the steps is unknown.", "A random 75 early fragments were searched again, about three times as hard and from another seed. In rev-vdW-DF2 that found a state over 0.1 eV lower (3% of a mean formation energy) in 6 of them, by at most 0.8 eV. The larger ones among them had had about 50 to 65 starts on PET-MAD, where later ones have 112."], "first_starts_that_became_something_else_on_PET-MAD": {"Cu(cyclo[C(O)CH(C(CH3)(O))CH2])*": 2}, "formation_energy_eV": {"reaction": "Cu(solid) + 5 CH4(g) + 2 H2O(g) → Cu(CH3C(O)CHC(CH2)O)* + 9 H2(g)", "rev-vdW-DF2": 6.06, "r²SCAN+rVV10": 6.4, "optB88-vdW": 5.81, "RPBE": 8.21, "range": "2.40 eV, 36% of their mean size (0.59 eV without RPBE)", "signs": "agree"}, "in_rev-vdW-DF2": {"bonded": "Cu to 3 Cu; C to 1 Cu (×2); O to 1 Cu", "bonds_to_the_slab_Å": {"Cu1–Cu(s)": [2.34, 2.39, 2.73], "C2–Cu(s)": [2.08], "O6–Cu(s)": [2.12], "C7–Cu(s)": [2.2]}, "own_bonds_Å": {"C2–C5": 1.44, "Cu1–O6": 2.13, "C5–O6": 1.31, "C5–C7": 1.46, "C7–C9": 1.44, "C9–C10": 1.51, "Cu1–O14": 1.97, "C9–O14": 1.27}, "bader_charge_e": -0.48, "bader_charges_e": {"Cu1": 0.45, "C2": -0.18, "C5": 0.68, "O6": -1.13, "C7": -0.17, "C9": 0.82, "C10": 0.0, "O14": -1.13}, "work_function_eV": {"clean": 5.02, "with_it": 4.56}, "d_band_centre_of_the_bonded_atoms_when_clean_eV": -2.44, "largest_move_of_a_slab_atom_Å": 0.17, "wavenumbers_cm-1": "37 66 73 87 109 121 141 169 217 219 223 274 324 383 406 531 559 646 654 700 805 862 895 937 987 998 1004 1156 1217 1314 1338 1388 1408 1419 1428 1489 2938 3003 3005 3036 3041 3083", "poses_and_their_eV_above_it_on_the_structures_mesh": [["Cu to 3 Cu; C to 1 Cu (×2); O to 1 Cu", 0.0], ["Cu to 3 Cu; C to 1 Cu (×3); O to 2 Cu", 0.01], ["Cu to 3 Cu; C to 2 Cu; O to 1 Cu", 0.1], ["Cu to 3 Cu; C to 1 Cu (×2)", 0.11]], "structure_Å": "Cu1 0.00 0.00 1.85; C2 1.01 4.21 2.20; H3 1.88 4.73 2.61; H4 0.05 4.64 2.50; C5 1.05 2.77 2.24; O6 -0.07 2.11 2.16; C7 2.34 2.09 2.35; H8 3.18 2.76 2.56; C9 2.50 0.77 2.91; C10 3.83 0.44 3.53; H11 4.07 -0.62 3.36; H12 4.64 1.06 3.13; H13 3.77 0.60 4.62; O14 1.61 -0.13 2.97; Cu(s) -0.22 2.03 0.04; Cu(s) 1.21 -0.13 -0.16; Cu(s) -1.48 -0.12 -0.03; Cu(s) 1.15 4.38 0.13; Cu(s) 2.50 2.08 0.15"}, "run_times": ["a search for a fragment's poses with the learned potential PET-MAD (78 atoms): 1,106 s on 16 vCPUs (Intel Xeon).", "relaxations with a learned potential, and not DFT (78 atoms): 27 s on one shared H100.", "rev-vdW-DF2 relaxation of a slab, 6 runs (64 to 78 atoms): 33 to 488 s each on 16 vCPUs (AMD EPYC, Intel Xeon).", "rev-vdW-DF2 single point on a slab, with a search for lower electronic states, 4 runs (64 to 78 atoms): 22 to 346 s each on 16 vCPUs (AMD EPYC, Intel Xeon).", "r²SCAN+rVV10 single point on a slab, with a search for lower electronic states, 2 runs (64 to 78 atoms): 210 to 670 s each on 16 vCPUs (AMD EPYC, Intel Xeon).", "optB88-vdW single point on a slab, with a search for lower electronic states, 2 runs (64 to 78 atoms): 73 to 230 s each on 16 vCPUs (Intel Xeon).", "RPBE single point on a slab, with a search for lower electronic states, 2 runs (64 to 78 atoms): 50 to 72 s each on 16 vCPUs (AMD EPYC, Intel Xeon).", "rev-vdW-DF2 force constants of an adsorbate by finite differences in the DFT code, 3 runs (78 atoms): 342 to 382 s each on 16 vCPUs (AMD EPYC)."]}